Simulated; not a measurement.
{"formula": "Ta3N5", "space_group": "Cmcm", "property": "a dopant's or impurity's charge states, levels and formation energy", "of": {"defect": "As on N's site", "site": ["N", "8f", 0, 0.3079, 0.0741]}, "series": ["Guests on N's site in Ta3N5 (Cmcm)", "As on N's site in different crystals"], "results": {"r²SCAN": {"method": {"name": "r²SCAN supercell at one k-point, searched from several starting structures in PBEsol, corrected for its size, and set against HSE06's band edges", "program": "VASP 6.6.1 for the supercells and the alignment of the band edges, and our DFT code for the host's permittivities, gap in HSE06 and competing phases, with our own scripts for the search, the relaxations and the size correction", "known_error": "As it's run here, against 16 measured levels of s and p elements on a site (12 in Si or Ge), this method was 0.09 eV off on average, or 7% of the gap (34% at worst), where guessing mid-gap is 31% off. That passed our mark. It gave no value for 2 more. The tests of the method as it's run here weren't blind: the calculation, and our rules for which values count, were refined after results on those cases had been seen, though nothing was fitted to them. Formation energies were checked only for 8 interstitial 3d metals in Si, and were 0.43 eV (16%) from measured ones on average, and mostly too low.", "formation_energies": "They are VASP's, and aren't shifted to our DFT code's, since no repeat in that code gave one. Only one of the host's elements is set by our DFT code's formation energy of the host. VASP's PAW files here are lighter, and on 247 binary compounds such files' formation energies differed from our DFT code's by 2% on average, but by up to 0.6 eV an ion in oxides."}, "values": {"stable_charges": null, "transition_levels": null, "formation_energy_with_fermi_level_at_valence_band_top_eV": null, "formation_energy_with_fermi_level_in_mid_gap_eV": null}}, "HSE06": {"method": {"name": "HSE06 supercell at one k-point, with the atoms relaxed from where r²SCAN left them after a search in PBEsol, and corrected for its size", "program": "Our DFT code, after the semilocal runs in VASP 6.6.1, with our own scripts for the search, the relaxations and the size correction", "known_error": "As it's run here, against 18 measured levels of s and p elements on a site (13 in Si or Ge), this method was 0.08 eV off on average, or 9% of the gap (36% at worst), and mostly too high, where guessing mid-gap is 32% off. That passed our mark. The tests of the method as it's run here weren't blind: the calculation, and our rules for which values count, were refined after results on those cases had been seen, though nothing was fitted to them."}, "values": {"stable_charges": null, "transition_levels": null}}, "DD-RSH-CAM": {"method": {"name": "DD-RSH-CAM supercell at one k-point, with the atoms relaxed from where r²SCAN left them after a search in PBEsol, and corrected for its size", "program": "Our DFT code, after the semilocal runs in VASP 6.6.1, with our own scripts for the search, the relaxations and the size correction", "known_error": "As it's run here, against 16 measured levels of s and p elements on a site (13 in Si or Ge), this method was 0.10 eV off on average, or 10% of the gap (42% at worst), and mostly too high, where guessing mid-gap is 31% off. That passed our mark. It gave no value for 2 more. The tests of the method as it's run here weren't blind: the calculation, and our rules for which values count, were refined after results on those cases had been seen, though nothing was fitted to them."}, "values": {"stable_charges": null, "transition_levels": null}}}, "explaining_quantities": {"about": "These are for the first supercell, and the charges that came out stable, except those whose energy is only an estimate. Each functional relaxes from the last one's structure, and stops once it's predicted to gain under 8 meV more (16 in r²SCAN, after its first step), so distances may be a few hundredths of an Å off its own minimum, or still the last one's. One k-point can split bonds that should be equal, by as much as 6% for a soft centre in a narrow gap, and so a splitting of that size doesn't show a real distortion. A guest's move off its site may be false too. Orbitals are Kohn–Sham ones at the supercell's one k-point, which misses the band edges, and count from that functional's own valence-band top with no correction for the cell's charge, so they aren't transition levels. The nearest atoms needn't all be bonded.", "host_band_edges_on_r²SCAN's_structure_with_the_mean_potentials_aligned": {"r²SCAN": {"valence_band_top_eV": 0.0, "conduction_band_bottom_eV": 1.58}, "HSE06": {"valence_band_top_eV": -0.42, "conduction_band_bottom_eV": 1.85}}, "r²SCAN": {"moments_and_shares": "within VASP's atomic spheres", "nearest_atoms_of_the_replaced_atom_Å": {"Ta": [2.03, 2.04, 2.14, 2.26]}, "by_charge": {"+6": {"is_settled": false, "nearest_atoms_Å": {"N": [1.87, 1.87, 2.6, 2.6]}, "guest_off_its_site_Å": 2.44, "largest_move_of_a_host_atom_Å": 0.43, "the_cell's_moment_μB": 0, "highest_filled_orbital": {"eV": -0.3, "percent_on_the_guest": 0}, "lowest_empty_orbital": {"eV": 1.02, "percent_on_the_guest": 22}}, "+5": {"is_settled": false, "nearest_atoms_Å": {"N": [1.87, 1.88, 2.78, 2.79]}, "guest_off_its_site_Å": 2.2, "largest_move_of_a_host_atom_Å": 0.37, "the_cell's_moment_μB": 1, "moment_on_the_guest_μB": 0.19, "highest_filled_orbital": {"eV": 0.29, "percent_on_the_guest": 22}, "lowest_empty_orbital": {"eV": 0.88, "percent_on_the_guest": 25}}, "+4": {"is_settled": false, "nearest_atoms_Å": {"N": [1.91, 1.92], "Ta": [2.82, 2.83]}, "guest_off_its_site_Å": 2.12, "largest_move_of_a_host_atom_Å": 0.34, "the_cell's_moment_μB": 0, "highest_filled_orbital": {"eV": 0.41, "percent_on_the_guest": 25}, "lowest_empty_orbital": {"eV": 1.79, "percent_on_the_guest": 5}}, "+3": {"is_settled": false, "nearest_atoms_Å": {"N": [1.94, 1.95, 2.83, 2.83]}, "guest_off_its_site_Å": 2.24, "largest_move_of_a_host_atom_Å": 0.3, "the_cell's_moment_μB": 1, "moment_on_the_guest_μB": 0.05, "highest_filled_orbital": {"eV": 1.2, "percent_on_the_guest": 9}, "lowest_empty_orbital": {"eV": 1.55, "percent_on_the_guest": 6}}, "0": {"is_settled": false, "nearest_atoms_Å": {"N": [2.0, 2.75], "Ta": [2.55, 2.73]}, "guest_off_its_site_Å": 2.04, "largest_move_of_a_host_atom_Å": 0.45, "the_cell's_moment_μB": 0, "highest_filled_orbital": {"eV": 1.09, "percent_on_the_guest": 22}, "lowest_empty_orbital": {"eV": 1.97, "percent_on_the_guest": 0}}}}, "HSE06": {"moments_and_shares": "Hirshfeld's and Voronoi's, in our DFT code", "nearest_atoms_of_the_replaced_atom_Å": {"Ta": [2.03, 2.04, 2.14, 2.25]}, "by_charge": {"+6": {"is_settled": false, "nearest_atoms_Å": {"N": [1.82, 1.83, 2.59, 2.66]}, "guest_off_its_site_Å": 2.46, "largest_move_of_a_host_atom_Å": 0.45, "the_cell's_moment_μB": 0, "highest_filled_orbital": {"eV": -0.32, "percent_on_the_guest": 1}, "lowest_empty_orbital": {"eV": 1.79, "percent_on_the_guest": 20}}, "+5": {"is_settled": false, "nearest_atoms_Å": {"N": [1.85, 1.85, 2.82, 2.83]}, "guest_off_its_site_Å": 2.18, "largest_move_of_a_host_atom_Å": 0.39, "the_cell's_moment_μB": 1, "moment_on_the_guest_μB": 0.31, "highest_filled_orbital": {"eV": 0.47, "percent_on_the_guest": 26}, "lowest_empty_orbital": {"eV": 1.53, "percent_on_the_guest": 27}}, "+4": {"is_settled": false, "nearest_atoms_Å": {"Ta": [2.83, 2.83]}, "guest_off_its_site_Å": 2.11, "largest_move_of_a_host_atom_Å": 0.35, "the_cell's_moment_μB": 0, "highest_filled_orbital": {"eV": 0.6, "percent_on_the_guest": 28}, "lowest_empty_orbital": {"eV": 2.51, "percent_on_the_guest": 5}}, "+3": {"is_settled": false, "nearest_atoms_Å": {"N": [1.93, 1.93, 2.84, 2.84]}, "guest_off_its_site_Å": 2.24, "largest_move_of_a_host_atom_Å": 0.31, "the_cell's_moment_μB": 1, "moment_on_the_guest_μB": 0.08, "highest_filled_orbital": {"eV": 1.56, "percent_on_the_guest": 10}, "lowest_empty_orbital": {"eV": 2.25, "percent_on_the_guest": 7}}, "0": {"is_settled": false, "nearest_atoms_Å": {"N": [1.99, 2.77], "Ta": [2.57, 2.75]}, "guest_off_its_site_Å": 2.07, "largest_move_of_a_host_atom_Å": 0.46, "the_cell's_moment_μB": 0, "highest_filled_orbital": {"eV": 1.37, "percent_on_the_guest": 24}, "lowest_empty_orbital": {"eV": 2.68, "percent_on_the_guest": 1}}}}, "DD-RSH-CAM": {"moments_and_shares": "Hirshfeld's and Voronoi's, in our DFT code", "nearest_atoms_of_the_replaced_atom_Å": {"Ta": [2.03, 2.04, 2.14, 2.25]}, "by_charge": {"+6": {"is_settled": false, "nearest_atoms_Å": {"N": [1.82, 1.82, 2.6, 2.67]}, "guest_off_its_site_Å": 2.46, "largest_move_of_a_host_atom_Å": 0.45, "the_cell's_moment_μB": 0, "highest_filled_orbital": {"eV": -0.32, "percent_on_the_guest": 2}, "lowest_empty_orbital": {"eV": 1.85, "percent_on_the_guest": 20}}, "+5": {"is_settled": false, "nearest_atoms_Å": {"N": [1.84, 1.85, 2.82, 2.83]}, "guest_off_its_site_Å": 2.19, "largest_move_of_a_host_atom_Å": 0.39, "the_cell's_moment_μB": 1, "moment_on_the_guest_μB": 0.3, "highest_filled_orbital": {"eV": 0.51, "percent_on_the_guest": 26}, "lowest_empty_orbital": {"eV": 1.6, "percent_on_the_guest": 27}}, "+4": {"is_settled": false, "nearest_atoms_Å": {"Ta": [2.84, 2.84]}, "guest_off_its_site_Å": 2.12, "largest_move_of_a_host_atom_Å": 0.35, "the_cell's_moment_μB": 0, "highest_filled_orbital": {"eV": 0.63, "percent_on_the_guest": 28}, "lowest_empty_orbital": {"eV": 2.55, "percent_on_the_guest": 6}}, "+3": {"is_settled": false, "nearest_atoms_Å": {"N": [1.93, 1.93, 2.84, 2.84]}, "guest_off_its_site_Å": 2.24, "largest_move_of_a_host_atom_Å": 0.31, "the_cell's_moment_μB": 1, "moment_on_the_guest_μB": 0.08, "highest_filled_orbital": {"eV": 1.55, "percent_on_the_guest": 10}, "lowest_empty_orbital": {"eV": 2.3, "percent_on_the_guest": 7}}, "0": {"is_settled": false, "nearest_atoms_Å": {"N": [1.98, 2.76], "Ta": [2.58, 2.77]}, "guest_off_its_site_Å": 2.07, "largest_move_of_a_host_atom_Å": 0.45, "the_cell's_moment_μB": 0, "highest_filled_orbital": {"eV": 1.41, "percent_on_the_guest": 25}, "lowest_empty_orbital": {"eV": 2.73, "percent_on_the_guest": 1}}}}}, "structure": {"host": {"relaxed_in": "r²SCAN", "relaxed_by": "our DFT code", "cell": {"a": 3.872, "b": 10.262, "c": 10.298}, "sites": [["Ta", "4c", 0, 0.1966, 0.25], ["Ta", "8f", 0, 0.1334, 0.56], ["N", "4c", 0, 0.763, 0.25], ["N", "8f", 0, 0.047, 0.1187], ["N", "8f", 0, 0.3079, 0.0741]], "starting_structure": "a measured one from the Crystallography Open Database"}, "defect_in_r²SCAN": {"supercell_vectors_Å": [[0.0, -10.262, 0.0], [0.0, 0.0, 10.298], [-9.681, -5.131, 0.0]], "the_16_nearest_atoms_from_the_guest_by_charge_Å": {"+6, not settled": [["N", -1.52, 0.44, -0.99], ["N", 1.52, 0.45, -0.99], ["N", 1.9, 0.45, 1.71], ["N", -1.91, 0.45, 1.71], ["N", -0.01, 2.66, 0.42], ["Ta", 1.99, 2.07, 0.48], ["Ta", -2.02, 2.06, 0.48], ["N", 0.0, -2.03, 2.24], ["Ta", 2.16, -1.47, -1.6], ["N", 1.82, -2.47, 0.21], ["Ta", -2.17, -1.48, -1.61], ["N", -1.84, -2.47, 0.21], ["Ta", -0.01, -3.33, 0.51], ["Ta", 1.9, -1.4, 2.43], ["Ta", -1.92, -1.4, 2.42], ["N", 0.0, 2.04, -2.94]], "+5, not settled": [["N", 1.56, 0.63, -0.82], ["N", -1.57, 0.63, -0.82], ["N", -1.95, 0.63, 1.88], ["N", 1.96, 0.63, 1.88], ["Ta", 2.15, -1.29, -1.45], ["Ta", -2.15, -1.3, -1.45], ["N", 0.0, 2.94, 0.58], ["N", 1.88, -2.31, 0.42], ["N", -1.88, -2.31, 0.42], ["N", 0.0, -1.84, 2.4], ["Ta", 1.96, 2.24, 0.63], ["Ta", -1.97, 2.23, 0.62], ["Ta", -0.01, -3.11, 0.66], ["Ta", 1.92, -1.22, 2.56], ["Ta", -1.93, -1.22, 2.56], ["N", 0.0, 2.21, -2.78]], "+4, not settled": [["N", 1.6, 0.7, -0.76], ["N", -1.62, 0.69, -0.76], ["Ta", -2.11, -1.22, -1.41], ["Ta", 2.13, -1.21, -1.41], ["N", -2.02, 0.7, 1.95], ["N", 2.03, 0.71, 1.95], ["N", -1.9, -2.24, 0.51], ["N", 1.9, -2.24, 0.51], ["N", 0.0, -1.76, 2.46], ["Ta", -1.95, 2.28, 0.67], ["Ta", 0.0, -3.0, 0.7], ["Ta", 1.96, 2.29, 0.67], ["N", 0.01, 3.05, 0.63], ["Ta", -1.93, -1.15, 2.6], ["Ta", 1.93, -1.15, 2.6], ["N", 0.01, 2.26, -2.73]], "+3, not settled": [["N", -1.64, 0.6, -0.84], ["N", 1.65, 0.61, -0.84], ["N", 2.02, 0.62, 1.88], ["N", -2.03, 0.61, 1.87], ["Ta", 2.04, -1.33, -1.46], ["Ta", -2.05, -1.33, -1.48], ["Ta", -1.93, 2.2, 0.58], ["Ta", 1.93, 2.21, 0.58], ["N", 0.0, -1.83, 2.38], ["N", -1.91, -2.33, 0.45], ["N", 1.9, -2.34, 0.45], ["N", 0.0, 3.01, 0.55], ["Ta", -0.01, -3.06, 0.58], ["Ta", -1.94, -1.24, 2.53], ["Ta", 1.94, -1.24, 2.53], ["N", 0.0, 2.15, -2.82]], "0, not settled": [["N", -1.74, 0.7, -0.68], ["Ta", -1.8, -1.26, -1.3], ["Ta", 2.15, -1.02, -1.32], ["N", 2.5, 0.87, -0.76], ["N", -1.91, 0.75, 2.03], ["Ta", 0.08, -2.83, 0.63], ["N", 2.0, -2.06, 0.57], ["Ta", -1.78, 2.3, 0.68], ["N", 2.1, 0.78, 2.01], ["N", 0.11, -1.68, 2.54], ["N", -1.86, -2.35, 0.66], ["N", 0.15, 3.1, 0.67], ["Ta", 2.1, 2.32, 0.62], ["Ta", -1.82, -1.1, 2.66], ["N", 0.15, 2.23, -2.68], ["Ta", 2.04, -1.08, 2.64]]}}}, "notes": {"on all the methods": ["Charges from +6 to −2 were calculated, in a supercell of 80 atoms whose images lie 10.3 Å apart. There, at one mean-value k-point, away from Γ, VASP relaxed 146 defect structures with PBEsol, and then, with r²SCAN, the best at each charge that the defect held. A relaxation stops, often at its first step in the second functional, once it is predicted to gain under 4 meV more in the first or 8 meV in the second (16 after its first step), and that gain is counted. One that runs out of steps may have up to 50 meV left. The size correction (after Kumagai and Oba) uses a static permittivity of 34 to 57 by axis. Each of three sites of N had its own search through the charges. The numbers here are for the site N3, on which the defect costs least in r²SCAN, to within 0.1 eV, in mid-gap.", "The levels on the other sites are only for information, and are from r²SCAN's energies, counted from HSE06's valence-band top. On N2 it costs 0.23 eV more in mid-gap, and has (+6/+4) at 0.91 eV; (+4/+2) at 1.33 eV; (+2/0) at 1.73 eV. On N1 it costs 0.22 eV more in mid-gap, and has (+6/+4) at 0.84 eV; (+4/0) unsettled at 1.75 eV. So a lower state on another site may have been missed.", "No charge more positive than +6 was calculated, though it may reach one, so a level may be missing, and the formation energy too high.", "At a charge of 0, +3, +4, +5 and +6 it has moved so far that it is really an interstitial beside a vacancy.", "An electron that might trap itself beside it wasn't sought.", "Only the nearest neighbours are listed, so longer bonds may be left out.", "An element's sites are numbered in the order in which the structure lists them.", "Every value leaves out spin–orbit coupling, which in r²SCAN hardly changes the host's gap.", "The host was relaxed with its symmetry kept. On a coarser k-mesh that both codes took, VASP's gap with the supercell's PAW files differs from our DFT code's in HSE06 by −0.074 eV (−3.2%), and in DD-RSH-CAM by −0.147 eV (−6.4%). The conduction-band bottom is set by our DFT code's gap, so depths below it from VASP's cells would change by as much against VASP's own.", "DD-RSH-CAM's share of exact exchange comes from the electronic permittivity in r²SCAN, and wasn't made self-consistent. Fitted to the screening in the random-phase approximation on r²SCAN's bands, its inverse range is 1.43 Å⁻¹.", "The search can miss a lower structure. In the quickest 59 settled defects of a random sample, twelve further random starting structures at each charge that they held lowered the least energy at some Fermi level by over 0.1 eV in 8, in r²SCAN's first supercell, and by up to 1.3 eV (26% of that gap). This record's search had no such random structures.", "To scale any error here, 0.1 eV is 4.4% of this crystal's gap in HSE06. The tests and other runs of ours that the methods' notes cite mostly used earlier builds of the programs."], "on r²SCAN": ["The band edges are HSE06's, by our DFT code, 2.3 eV apart, with the top placed by VASP. Aligned by the mean electrostatic potential, HSE06's valence-band top lies 0.42 eV below r²SCAN's, and its conduction-band bottom 0.26 eV above r²SCAN's, whose gap is 1.58 eV with the supercell's settings. Unless it is said below, a deep level stays put while those edges move, so its depth changes by that edge's shift.", "The defect's levels aren't settled, since no sure result came of the search for a distortion that traps a hole at the neutral defect.", "What follows is what came out all the same, and none of it is settled. It takes more than one electron at once (negative U), and there the charge +2 lies 0.19 eV higher and +1 lies 0.04 eV higher.", "At a charge of 0, it has 1 N at 2.00 Å, where N had 4 Ta at 2.03 to 2.26 Å (of which 4 Ta are now 2.55 to 4.34 Å away), and lies 2.0 Å off the site. At a charge of +3, with one unpaired electron and 44% of the atoms' spin on three Ta and one As, it has 2 N at 1.94 Å, where N had 4 Ta at 2.03 to 2.26 Å (of which 4 Ta are now 2.84 to 4.59 Å away), and lies 2.2 Å off the site. At a charge of +4, it has 2 N at 1.91 Å, where N had 4 Ta at 2.03 to 2.26 Å (of which 4 Ta are now 2.82 to 4.52 Å away), and lies 2.1 Å off the site. At a charge of +5, with one unpaired electron and 30% of the atoms' spin on one As, it has 2 N at 1.88 Å, where N had 4 Ta at 2.03 to 2.26 Å (of which 4 Ta are now 2.90 to 4.62 Å away), and lies 2.2 Å off the site. At a charge of +6, it has 2 N at 1.87 Å, where N had 4 Ta at 2.03 to 2.26 Å (of which 4 Ta are now 3.07 to 4.88 Å away), and lies 2.4 Å off the site.", "By these energies the crystal can't form from N₂ at 1000 K and 1 bar (−1.03 eV for N), so the growth that needs the least of that gas is taken, whether or not it is the best. Where the energy is below zero, the defect would form until it had moved the Fermi level.", "At a charge of +5 the defect can capture an electron from the conduction-band bottom, which frees 1.50 eV. Its luminescence isn't settled, since its levels aren't, so these numbers are only for information. The atoms then move, by 1.6 amu^½ Å in mass-weighted distance, and give 0.35 eV to phonons, so the emission peaks at 1.15 eV. Of that relaxation, 0.09 eV is the correction for the cell's size, mostly for the ions' polarisation beyond it. The motion and its forces are only those within the cell. By the forces that set off that motion, the phonons' mean energy is 59 meV, and so the Huang–Rhys factor is 6.0. That makes the band 0.34 eV wide at half its height in the cold, and 0.38 eV at 300 K. The two states' parabolas cross 0.93 eV up, which is the classical barrier to capture without light. Any error in HSE06's gap passes into these energies.", "At a charge of +6 the correction for the cell's size is 1.7 eV. It takes the charge as a point, and hasn't been tested here at so high a charge, so what rests on that state is less sure than usual. No sure result came of the search for a distortion that traps a hole at a charge of 0, so a lower state at a charge of +1 may have been missed.", "These further numbers aren't settled. At a charge of +1 the search for a trapped hole found one that is bound by 1.52 eV, but its level reached the gap's other edge, where this method can't follow it. The distortion that traps the hole costs 0.35 eV, so that its light would peak at 0.40 eV.", "The chemical potentials rest on energies at 0 K in r²SCAN, by our DFT code, of the elements, the host and any competing phases, each relaxed within its symmetry and searched for lower magnetic states in small cells. Those phases were picked from lists of known and predicted crystals by earlier calculations and learned potentials' estimates, so one may have been missed. Unmeasured cells that seem to be only the host with a little of the guest weren't counted.", "The potentials depend on a compound of which our lists have no measured structure. If it isn't really so stable, the defect would usually cost less."], "on HSE06": ["The defect's levels aren't settled, since no sure result came of the search for a distortion that traps a hole at the neutral defect. What follows is what came out all the same, and none of it is settled.", "Our DFT code then relaxed the perfect cell and seven of the defect's structures in HSE06, on the same lattice. The perfect cell's atoms moved by up to 0.01 Å, which gained 0.03 eV, and the defect's structures were given the same moves beforehand. The valence-band top and the gap of 2.27 eV are HSE06's by our DFT code for the crystal's own cell, whose atoms were relaxed likewise, but on a k-mesh and with its symmetry kept. That hardly changed the gap.", "At each structure's end our DFT code searched for a lower electronic state, with the net spin free. The atoms were held in that search, so it can miss a state that is lower only once they have moved. For the states that count it found none more than 0.03 eV lower.", "It takes more than one electron at once (negative U), and there the charge +2 lies 0.18 eV higher and +1 lies 0.06 eV higher.", "At a charge of 0, it has 1 N at 1.99 Å, where N had 4 Ta at 2.04 to 2.25 Å (of which 4 Ta are now 2.57 to 4.36 Å away), and lies 2.1 Å off the site. At a charge of +3, with one unpaired electron and 52% of the atoms' spin on four Ta and one As, it has 2 N at 1.93 Å, where N had 4 Ta at 2.04 to 2.25 Å (of which 4 Ta are now 2.85 to 4.60 Å away), and lies 2.2 Å off the site. At a charge of +4, it has 2 N at 1.90 Å, where N had 4 Ta at 2.04 to 2.25 Å (of which 4 Ta are now 2.83 to 4.51 Å away), and lies 2.1 Å off the site. At a charge of +5, with one unpaired electron and 31% of the atoms' spin on one As, it has 2 N at 1.85 Å, where N had 4 Ta at 2.04 to 2.25 Å (of which 4 Ta are now 2.89 to 4.59 Å away), and lies 2.2 Å off the site. At a charge of +6, it has 2 N at 1.82 Å, where N had 4 Ta at 2.04 to 2.25 Å (of which 4 Ta are now 3.09 to 4.90 Å away), and lies 2.5 Å off the site.", "The defect's own relaxation in HSE06 gained 0.07 eV at +6, 0.04 eV at +5, 0.02 eV at +4, 0.02 eV at +3, 0.03 eV at +2, 0.02 eV at +1 and 0.02 eV at 0.", "At a charge of +5 the defect can capture an electron from the conduction-band bottom, which frees 1.49 eV. Its luminescence isn't settled, since its levels aren't, so these numbers are only for information. The atoms then move, by 1.6 amu^½ Å in mass-weighted distance, and give 0.38 eV to phonons, so the emission peaks at 1.12 eV. Of that relaxation, 0.09 eV is the correction for the cell's size, mostly for the ions' polarisation beyond it. The motion and its forces are only those within the cell. By the forces that set off that motion, the phonons' mean energy is 64 meV, and so the Huang–Rhys factor is 5.9. That makes the band 0.37 eV wide at half its height in the cold, and 0.40 eV at 300 K. The two states' parabolas cross 0.83 eV up, which is the classical barrier to capture without light. Any error in HSE06's gap passes into these energies.", "At a charge of +6 the correction for the cell's size is 0.9 eV. It takes the charge as a point, and hasn't been tested here at so high a charge, so what rests on that state is less sure than usual. No sure result came of the search for a distortion that traps a hole at a charge of 0, so a lower state at a charge of +1 may have been missed."], "on DD-RSH-CAM": ["The defect's levels aren't settled, since no sure result came of the search for a distortion that traps a hole at the neutral defect. What follows is what came out all the same, and none of it is settled.", "Our DFT code then relaxed the perfect cell and seven of the defect's structures in DD-RSH-CAM, on the same lattice. The perfect cell's atoms moved by up to 0.01 Å, which gained 0.04 eV, and the defect's structures were given the same moves beforehand. The valence-band top and the gap of 2.31 eV are DD-RSH-CAM's by our DFT code for the crystal's own cell, whose atoms were relaxed likewise, but on a k-mesh and with its symmetry kept. That widened the gap by 0.01 eV. DD-RSH-CAM's share of exact exchange falls from 100% at short range to 11% at long range, which is the inverse of the crystal's electronic permittivity, and is half way between at 0.3 Å. Where a band edge is made of d levels whose shell isn't full, DD-RSH-CAM's gap can be far too wide: by 1 to 3 eV in the monoxides from MnO to NiO (Liu et al., 2020, J. Phys.: Condens. Matter 32, 015502). In our tests it is 0.7 eV too wide in TiO₂, whose shell is empty, and in LiCoO₂, whose cobalt has no moment, it is 6.5 eV where HSE06 gives 4.2.", "At each structure's end our DFT code searched for a lower electronic state, with the net spin free. The atoms were held in that search, so it can miss a state that is lower only once they have moved. For the states that count it found none more than 0.03 eV lower.", "As the Fermi level rises through the gap, the defect's charge goes from +6 to +5, then +4, then +3, then 0. (+6/+5) lies 0.76 eV above the valence-band top and 1.55 eV below the conduction-band bottom. (+5/+4) lies 0.84 eV above the valence-band top and 1.47 eV below the conduction-band bottom. (+4/+3) lies 1.90 eV above the valence-band top and 0.41 eV below the conduction-band bottom. (+3/0) lies 2.06 eV above the valence-band top and 0.25 eV below the conduction-band bottom. It takes more than one electron at once (negative U), and there the charge +2 lies 0.25 eV higher and +1 lies 0.06 eV higher.", "That puts (+6/+5) 1.62 eV, (+5/+4) 1.50 eV, (+4/+3) 0.50 eV and (+3/0) 0.34 eV below HSE06's conduction-band bottom.", "At a charge of 0, it has 1 N at 1.98 Å, where N had 4 Ta at 2.04 to 2.25 Å (of which 4 Ta are now 2.58 to 4.37 Å away), and lies 2.1 Å off the site. At a charge of +3, with one unpaired electron and 51% of the atoms' spin on four Ta and one As, it has 2 N at 1.93 Å, where N had 4 Ta at 2.04 to 2.25 Å (of which 4 Ta are now 2.85 to 4.60 Å away), and lies 2.2 Å off the site. At a charge of +4, it has 2 N at 1.90 Å, where N had 4 Ta at 2.04 to 2.25 Å (of which 4 Ta are now 2.84 to 4.52 Å away), and lies 2.1 Å off the site. At a charge of +5, with one unpaired electron, it has 2 N at 1.85 Å, where N had 4 Ta at 2.04 to 2.25 Å (of which 4 Ta are now 2.90 to 4.60 Å away), and lies 2.2 Å off the site. At a charge of +6, it has 2 N at 1.82 Å, where N had 4 Ta at 2.04 to 2.25 Å (of which 4 Ta are now 3.08 to 4.89 Å away), and lies 2.5 Å off the site.", "The defect's own relaxation in DD-RSH-CAM gained 0.07 eV at +6, 0.04 eV at +5, 0.02 eV at +4, 0.02 eV at +3, 0.04 eV at +2, 0.02 eV at +1 and 0.03 eV at 0.", "At a charge of +5 the defect can capture an electron from the conduction-band bottom, which frees 1.47 eV. Its luminescence isn't settled, since its levels aren't, so these numbers are only for information. The atoms then move, by 1.6 amu^½ Å in mass-weighted distance, and give 0.36 eV to phonons, so the emission peaks at 1.11 eV. Of that relaxation, 0.08 eV is the correction for the cell's size, mostly for the ions' polarisation beyond it. The motion and its forces are only those within the cell. By the forces that set off that motion, the phonons' mean energy is 63 meV, and so the Huang–Rhys factor is 5.7. That makes the band 0.35 eV wide at half its height in the cold, and 0.39 eV at 300 K. The two states' parabolas cross 0.87 eV up, which is the classical barrier to capture without light. Any error in DD-RSH-CAM's gap passes into these energies.", "At a charge of +6 the correction for the cell's size is 0.9 eV. It takes the charge as a point, and hasn't been tested here at so high a charge, so what rests on that state is less sure than usual. No sure result came of the search for a distortion that traps a hole at a charge of 0, so a lower state at a charge of +1 may have been missed."]}, "run_times": ["HSE06 single point, with a search for lower states, in our DFT code, 2 runs (80 atoms): 448 to 618 s each on 8 vCPUs (AMD EPYC).", "HSE06 relaxation, with a search for lower states, in our DFT code, 8 runs (80 atoms): 414 to 4,302 s each on 8 vCPUs (AMD EPYC, Intel Xeon).", "HSE06 band edges of the host in our DFT code (16 atoms): 33 s on 16 vCPUs (AMD EPYC).", "HSE06 relaxation of the host's own cell in our DFT code (16 atoms): 104 s on 8 vCPUs (AMD EPYC).", "HSE06 band edges of the host in our DFT code (16 atoms): 78 s on 8 vCPUs (AMD EPYC).", "DD-RSH-CAM single point, with a search for lower states, in our DFT code, 2 runs (80 atoms): 361 to 937 s each on 8 vCPUs (AMD EPYC).", "DD-RSH-CAM relaxation, with a search for lower states, in our DFT code, 8 runs (80 atoms): 778 to 2,864 s each on 8 vCPUs (AMD EPYC, Intel Xeon).", "DD-RSH-CAM band edges of the host in our DFT code (16 atoms): 43 s on 16 vCPUs (AMD EPYC).", "DD-RSH-CAM relaxation of the host's own cell in our DFT code (16 atoms): 138 s on 8 vCPUs (AMD EPYC).", "DD-RSH-CAM band edges of the host in our DFT code (16 atoms): 245 s on 8 vCPUs (Intel Xeon)."]}